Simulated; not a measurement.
{"formula": "Mg4ZrZn5", "space_group": "P4/mmm", "property": "relaxed structure and formation energy", "method": {"name": "r²SCAN", "program": "dft", "known_error": "On alloys and other crystals with few anions or none in our tests, it missed measured formation enthalpies by 0.05 eV per atom and volumes by 1.5% on average. Its competing phases and elements may have used any of our builds. Put on one zero, their energies agreed within 0.13 meV per atom in nine of ten, but about one magnetic run in fifty ended in another state."}, "notes": ["A learned potential took the relaxation's first steps, and DFT finished it. No distortion of lower symmetry was looked for, except any that an order of spins or orbitals brings, so the crystal may be unstable against one.", "The hull is built from a list of measured and predicted phases of these elements, in the same method. Most of those were relaxed by a learned potential and then loosely by DFT, which in a few left the potential's cell as it was.", "In our tests the cohesive energies of 22 transition metals missed by 0.4 eV per atom on average, and a compound carries its elements' errors in proportion.", "The states at the Fermi level are averaged over about 0.1 eV.", "A label such as Mg1 counts that element's sites, in the structure's order.", "The formation energy is relative to hcp Mg, ω-Zr (lower in r²SCAN than its usual form) and hcp Zn.", "Our list of phases has no other structure of this formula, so none was compared."], "structure": {"cell": {"a": 3.223, "c": 16.802}, "sites": [["Mg", "2g", 0, 0, 0.2037], ["Mg", "2g", 0, 0, 0.4014], ["Zr", "1a", 0, 0, 0], ["Zn", "1d", 0.5, 0.5, 0.5], ["Zn", "2h", 0.5, 0.5, 0.1064], ["Zn", "2h", 0.5, 0.5, 0.3022]], "relaxed_in": "r²SCAN", "before_relaxation": {"source": "a calculated one from the Alexandria database", "space_group": "P4/mmm", "cell": {"a": 3.296, "c": 16.588}, "sites": [["Mg", "2g", 0, 0, 0.203], ["Mg", "2g", 0, 0, 0.4016], ["Zr", "1a", 0, 0, 0], ["Zn", "1d", 0.5, 0.5, 0.5], ["Zn", "2h", 0.5, 0.5, 0.1058], ["Zn", "2h", 0.5, 0.5, 0.3017]]}}, "values": {"formation_energy_eV_per_atom": -0.133, "energy_above_hull_meV_per_atom": 68, "cohesive_energy_eV_per_atom": 2.12, "band_gap_eV": 0.0, "states_at_fermi_level_per_eV_per_atom": 0.31, "unenhanced_sommerfeld_coefficient_mJ_per_K2_per_mol_of_atoms": 0.73, "density_g_per_cm3": 4.9, "volume_Å3_per_atom": 17.45, "magnetic_order": "none", "dimensions_of_bonding": 3, "is_polar": false, "nearest_neighbours_Å": {"Mg–Zn": 2.8, "Zr–Zn": 2.9}, "neighbours": {"Mg1": "8 Zn (4 at 2.80 and 4 at 2.82 Å) and 4 Mg at 3.22 Å", "Mg2": "8 Zn at 2.82 Å and 6 Mg (4 at 3.22, 1 at 3.31 and 1 at 3.32 Å)", "Zr": "8 Zn at 2.90 Å and 4 Zr at 3.22 Å", "Zn1": "8 Mg at 2.82 Å and 6 Zn (4 at 3.22 and 2 at 3.32 Å)", "Zn2": "4 Mg at 2.80 Å, 4 Zr at 2.90 Å and 5 Zn (4 at 3.22 and 1 at 3.29 Å)", "Zn3": "8 Mg at 2.82 Å and 6 Zn (4 at 3.22, 1 at 3.29 and 1 at 3.32 Å)"}, "shortest_distances_of_other_pairs_Å": {"Mg–Zr": 3.42}, "lowest_mixture_of_other_formulas": [{"formula": "MgZrZn4", "space_group": "P6/mmm", "share_of_atoms": 0.6, "formation_energy_eV_per_atom": -0.294, "structure_is_by_analogy": true}, {"formula": "Mg", "share_of_atoms": 0.25}, {"formula": "MgZn2", "space_group": "P6_3/mmc", "share_of_atoms": 0.15, "formation_energy_eV_per_atom": -0.165, "structure_is_from": "the Materials Project"}], "energy_above_that_mixture_meV_per_atom": 68}, "notes_on_the_results": {"notes": ["No lower state came from starting with parallel or opposed spins."]}, "run_times": {"relaxation_and_ground_state": ["The learned potential PET-MAD, first guess at the structure, which DFT may not use (10 atoms): 17 s on 4 vCPUs (AMD EPYC).", "r²SCAN single point, 6 runs (10 atoms): from 9 s (256 k-points, light settings) to 18 s (256 k-points, spin-polarised, light settings) on 4 vCPUs (AMD EPYC), summing to 82 s.", "r²SCAN single point, 4 runs (20 atoms, 128 k-points, spin-polarised, light settings): 9 to 10 s each on 16 vCPUs (AMD EPYC), summing to 38 s.", "r²SCAN relaxation (10 atoms, 256 k-points, 6 steps): 9 s on 16 vCPUs (AMD EPYC).", "r²SCAN single point with band energies (10 atoms, 288 k-points, bands at 145 k-points): 8 s on 16 vCPUs (AMD EPYC).", "Together these used 21 vCPU-minutes."]}}